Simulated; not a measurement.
{"formula": "Co5GaAl2B2", "space_group": "P4/mbm", "property": "vacancy", "of": {"defect": "B vacancy", "charge": 0}, "method": {"name": "r²SCAN supercell, relaxed in a fixed cell", "program": "dft", "known_error": "In 25 pure metals the vacancy's energy was 0.3 eV from the measured one on average and up to 1.1 eV off; no alloy or metallic compound was checked, and of magnetic compounds only two oxides, whose O vacancies were 0.3 and 0.9 eV too high."}, "notes": ["It is in an antiferromagnetic supercell of 80 atoms that repeats every 10.2 Å.", "In the compound the chemical potential of B is at most its element's, and wherever it is lower, the vacancy costs less by as much.", "The remaining notes are on the crystal's structure and ground state.", "r²SCAN puts the magnetic metals Cr, Fe and Co too low in energy beside many of their compounds, so one that has been made can seem unstable, most of all where that element is among its competing phases."], "caution": "The crystal's structure or ground state is in some doubt; see the notes after the results.", "structure": {"cell": {"a": 8.484, "c": 2.789}, "sites": [["Co", "2c", 0, 0.5, 0.5], ["Co", "8j", 0.0721, 0.2172, 0.5], ["Ga", "2a", 0, 0, 0], ["Al", "4g", 0.175, 0.675, 0], ["B", "4g", 0.3762, 0.8762, 0]], "relaxed_in": "r²SCAN", "starting_structure": "a calculated one from the Alexandria database"}, "values": {"formation_energy_with_its_atom_put_in_its_element_eV": 1.51, "the_same_with_no_atom_moved_eV": 1.63, "element_as": "α-rhombohedral B (space group R-3m)", "change_of_net_moment_muB": 0.1}, "ground_state": {"method": "r²SCAN", "program": "dft", "energy_above_hull_meV_per_atom": 18, "magnetic_order": "antiferromagnetic"}, "notes_on_the_results": {"notes": ["Relaxing moves the nearest atoms: 6 Co by under 0.01 Å.", "A learned potential (PET-OMat) gave DFT its first guess, and found no other low minimum by pushing the atoms around this vacancy.", "The remaining notes are on the crystal's structure and ground state.", "DFT often gives a metal weak moments that the real one lacks, so this one's may not be real."]}, "run_times": {"this_property": ["The learned potential PET-OMat, relaxations of a supercell with a vacancy (79 atoms, 1 defect position): 34 s on 16 vCPUs (AMD EPYC).", "r²SCAN relaxation in a fixed cell, 2 runs (3×3×3 k-mesh, spin-polarised, 4 steps): 84 s (80 atoms) and 3.1 min (79 atoms) on 16 vCPUs.", "r²SCAN single point, 3 runs (spin-polarised): from 38 s (20 atoms, 768 k-points) to 5.1 min (79 atoms, 192 k-points) on 16 vCPUs (AMD EPYC), summing to 7.4 min.", "r²SCAN single point (20 atoms, 108 k-points, spin-polarised): 32 s on 4 vCPUs (AMD EPYC).", "Together these used 3.4 vCPU-hours.", "Its runs, timed or not, include those on the perfect crystal, but not any shared ones behind its element's energy."]}}